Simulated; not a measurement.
{"formula": "CuVS3", "space_group": "Pnma", "property": "refractive index and optical absorption", "method": {"name": "r²SCAN by independent particles, moved to HSE06's gap, without excitons, local fields, phonons or spin–orbit coupling", "program": "dft", "known_error": "In our tests on 54 crystals with direct gaps over 1.2 eV, it missed the refractive index measured below the gap by 3% on average, while Abbe numbers were about a quarter too high, and absorption near the edge was often only half the measured."}, "notes": ["The onsets share the error of HSE06's gap. In our tests on nine compounds of Cu with an early transition metal, HSE06 was usually too wide, by 0.3 eV on average, and in two such oxides of Ag it was within 0.25.", "Coordinates of k are in the reciprocal axes of the conventional cell.", "The remaining notes are on the crystal's structure and ground state.", "r²SCAN puts Cu's and Ag's filled d levels too high, so such a compound's gap is typically 0.6 to 1.1 eV too narrow, and can close."], "caution": "Some of these results are doubtful; see the notes after them.", "values": {"refractive_index_at_long_wavelengths": 4.21, "electronic_permittivity": 17.7, "refractive_index_at_589_nm": 3.67, "refractive_index_at_589_nm_by_polarisation": {"along a": 3.35, "along b": 3.26, "along c": 4.37}, "birefringence_at_long_wavelengths": 1.233, "birefringence_at_589_nm": 1.115, "abbe_number": null, "onset_of_direct_absorption_at_1_per_μm_eV": 0.86, "onset_above_band_gap_eV": 0.12, "onset_of_direct_absorption_at_10_per_μm_eV": 1.03, "direct_absorption_at_589_nm_per_μm": 34, "efficiency_of_an_ideal_solar_cell_0.5_μm_thick_by_direct_absorption_percent": 22.1}, "structure": {"cell": {"a": 9.354, "b": 3.356, "c": 11.495}, "sites": [["Cu", "4c", 0.233, 0.25, 0.2143], ["V", "4c", 0.392, 0.25, 0.8704], ["S", "4c", 0.2736, 0.25, 0.4051], ["S", "4c", 0.4234, 0.25, 0.0957], ["S", "4c", 0.4229, 0.25, 0.6832]], "relaxed_in": "r²SCAN", "starting_structure": "a calculated one from the Alexandria database"}, "ground_state": {"method": "r²SCAN", "program": "dft", "energy_above_hull_meV_per_atom": 81, "magnetic_order": "none"}, "notes_on_the_results": {"notes": ["Every transition is moved up by 0.64 eV, which makes the least direct gap 0.83 eV, as in HSE06. The band gap in HSE06 is 0.74 eV, and without phonons nothing is absorbed between the two.", "The transition across r²SCAN's least direct gap, at a point near k = (0, 0, 0.33), is forbidden or nearly so: its Kane energy 2|p|²/m is under 0.01 eV. The first transition at that point whose mean Kane energy is 1 eV or more lies 2.95 eV higher.", "The polarisations' onsets lie close together: their spread, from where one reaches 1 per μm to where all do, is 0.05 eV.", "Up to 8 eV, the mean ε₂, smoothed by 0.1 eV, has peaks of 21 at 1.2 eV, 14 at 2.5 eV, 11 at 4.1 eV and 4.6 at 7.1 eV.", "Light of 589 nm lies above the direct gap, so the index there is the real part of a complex one, which we haven't tested and which can change fast with the wavelength. The mean index doesn't rise from 656 nm to 486, where it is 3.38 and 3.26, so it has no Abbe number.", "Sunlight (AM1.5G) offers 58.3 mA/cm² above the band gap of 0.74 eV, of which a film 500 nm thick on a mirror, with no reflection at its front, absorbs 52.4 by direct transitions. With only the radiative loss of a perfect absorber with that gap, a film's efficiency would be 22.1%. That is as uncertain as the absorption near the edge.", "The shift exceeds the gap that it corrects, so the strength of the absorption near the edge is uncertain."]}, "run_times": {"this_property": ["HSE06 single point with band energies, 3 runs (20 atoms, 48 k-points): from 40 s (bands at 6 k-points) to 60 s (bands at 8 k-points) on 16 vCPUs (AMD EPYC), summing to 2.5 min.", "HSE06 single point (20 atoms, 48 k-points): 40 s on 16 vCPUs (AMD EPYC).", "r²SCAN single point with independent-particle optics (20 atoms, 108 k-points, 192 bands, k·p interpolation between the k-points): 1.9 min on 4 vCPUs (AMD EPYC).", "r²SCAN single point with independent-particle optics (20 atoms, 108 k-points, 1 k-point for the optics, 44 empty bands): 45 s on 4 vCPUs (AMD EPYC).", "Together these used 61 vCPU-minutes."]}}